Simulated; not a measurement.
{"formula": "Hf3ZrO8", "space_group": "I-42m", "property": "point defect", "of": {"defect": "interstitial H"}, "method": {"name": "r²SCAN supercell at one k-point, searched from several starting structures in PBEsol, corrected for its size, and set against HSE06's band edges", "program": "VASP 6.6.1, with our DFT code for the band edges and the permittivity, and pydefect 0.10.1 for the correction", "known_error": "This sort of defect wasn't checked systematically, but donors' levels deeper than 0.1 eV were 0.4 eV from measured ones on average, and anion vacancies' 0.6 eV; formation energies were 0.5 eV off for Schottky and Frenkel pairs, nearly all in halides, and a like calculation of neutral oxygen vacancies was 0.8 eV off."}, "notes": ["Charges from +1 to −3 were calculated, in a supercell of 60 atoms whose images lie 9.6 Å apart. There, at one mean-value k-point, away from Γ, VASP relaxed 26 defect structures with PBEsol, and then, with r²SCAN, the best at each charge that the defect held. A relaxation stops, often at its first step in the second functional, once it is predicted to gain under 4 meV more in the first or 8 meV in the second, and that gain is counted. One that runs out of steps may have up to 50 meV left. The size correction (after Kumagai and Oba) uses a static permittivity of 17 to 129 by axis.", "Only its likeliest places were calculated, so a lower one may have been missed. Only the nearest neighbours are listed, so longer bonds may be left out.", "The remaining notes are on the crystal's structure and ground state.", "The gap in r²SCAN is typically 20 to 30% too narrow, by our tests."], "caution": "Some of these results are doubtful; see the notes after them.", "structure": {"cell": {"a": 5.067, "c": 10.419}, "sites": [["Hf", "2a", 0, 0, 0], ["Hf", "4d", 0, 0.5, 0.25], ["Zr", "2b", 0, 0, 0.5], ["O", "8i", 0.2487, 0.2487, 0.0985], ["O", "8i", 0.2498, 0.2498, 0.3478]], "relaxed_in": "r²SCAN", "starting_structure": "an ordered model of a disordered alloy, made by putting other elements into a structure from the Materials Project or the Crystallography Open Database and relaxing it with the learned potential PET-OMat"}, "values": {"stable_charges": null, "transition_levels": null, "formation_energy_with_fermi_level_at_valence_band_top_eV": null, "formation_energy_with_fermi_level_in_mid_gap_eV": null}, "ground_state": {"method": "r²SCAN", "program": "our DFT code", "energy_above_hull_meV_per_atom": 43, "magnetic_order": "none"}, "notes_on_the_results": {"notes": ["The band edges are HSE06's, by our DFT code, 6.2 eV apart. Aligned by the mean electrostatic potential, HSE06's valence-band top lies 0.68 eV below r²SCAN's, and its conduction-band bottom 0.45 eV above r²SCAN's, whose gap is 5.02 eV with the supercell's settings. These values leave out spin–orbit coupling, which hardly changes the ground state's gap. Unless it is said below, a deep level stays put while those edges move, so its depth changes by that edge's shift.", "The defect's levels aren't settled, since at a charge of −2 and −3 the whole cell rearranged. Started from the same rearrangement, the perfect supercell gains nothing that matters in PBEsol, so the rearrangement is the defect's own, and reaches too far for this cell.", "The study goes on without counting those runs of the defect, so none of the numbers below is settled. As the Fermi level rises through the gap, the defect's charge goes from +1 to −1, then −3. (+1/−1) lies 3.93 eV above the valence-band top and 2.23 eV below the conduction-band bottom. It takes more than one electron at once (negative U), and there the charge 0 lies 1.39 eV higher. (−1/−3) lies 5.53 eV above the valence-band top and 0.62 eV below the conduction-band bottom. It takes more than one electron at once (negative U), and there the charge −2 lies 0.31 eV higher. A missing state could only deepen the donor level.", "At a charge of +1, it has 1 O at 0.99 Å. At a charge of −1, it has 2 Zr at 2.15 to 2.63 Å, 3 Hf at 2.23 to 2.59 Å and 8 O at 2.25 to 2.53 Å. At a charge of −3, it has 1 Hf at 1.93 Å, 1 Zr at 1.95 Å and 4 O at 2.17 to 2.32 Å.", "Formation energy, not settled: 1.36 eV with the Fermi level in mid-gap (−1.72 eV at the valence-band top and −1.26 eV at the conduction-band bottom), under the conditions of growth that favour the defect most, with a chemical potential, counted from the element at 0 K, of −0.71 eV for H, in equilibrium with H₂ gas at 1000 K and 1 bar. Steam and other gaseous compounds are counted only as solids at 0 K, so in a crystal that hydrogen reduces easily the true energy is higher. Where the energy is below zero, the defect would form until it had moved the Fermi level. From H₂ gas at 1000 K and 1 bar, whatever else that would form, H⁺ costs −1.72 eV with the Fermi level at the valence-band top.", "At a charge of −3 the defect can capture a hole from the valence-band top, which frees 5.23 eV. Its luminescence isn't settled, since its levels aren't, so these numbers are only for information. The atoms then move, by 3.4 amu^½ Å in mass-weighted distance, and give 0.97 eV to phonons, so the emission peaks at 4.26 eV. Of that relaxation, 0.33 eV is the correction for the cell's size, mostly for the ions' polarisation beyond it. The motion and its forces are only those within the cell. By the forces that set off that motion, the phonons' mean energy is 54 meV, and so the Huang–Rhys factor is 18. That makes the band 0.54 eV wide at half its height in the cold, and 0.61 eV at 300 K. The two states' parabolas cross 4.7 eV up, which is the classical barrier to capture without light. Any error in HSE06's gap passes into these energies. This capture is at the level (−2/−3), 5.23 eV above the valence-band top and 0.93 eV below the conduction-band bottom. That isn't among the levels above, since the state at a charge of −2 misses being stable by 0.31 eV where it comes nearest. In that state, with one unpaired electron and 79% of the atoms' spin on one Zr and one Hf, it has 1 Hf at 1.97 Å, 1 Zr at 2.05 Å and 4 O at 2.18 to 2.29 Å.", "At a charge of −2 and −3 at least one starting structure didn't settle, or rearranged the whole cell, and is left out.", "These further numbers aren't settled. States at a charge of −2 and −3 aren't counted, since the whole cell rearranged. If they are counted, then by r²SCAN's own states, at +1, 0, −1, −2 and −3, (−1/−3) lies 0.99 eV below the conduction-band bottom, and the uncounted state at a charge of −2 misses being stable by 0.32 eV."]}, "run_times": {"this_property": ["Our DFT code, HSE06 single point with band energies (12 atoms, 75 k-points, bands at 6 k-points): 74 s on 16 vCPUs (AMD EPYC).", "Our DFT code, r²SCAN single point with band energies (12 atoms, 147 k-points, bands at 4 k-points): 9 s on 4 vCPUs (AMD EPYC).", "Our DFT code, r²SCAN DFPT Γ-point phonons, permittivity and Born charges with their ground state (12 atoms, 75 k-points, further k-points of its own for the field's response): 20 s on 16 vCPUs (AMD EPYC).", "pydefect, finite-size charge corrections, 31 runs: 2 to 4 s each on 4 vCPUs, summing to 73 s.", "Its runs, timed or not, include those on the perfect crystal, and any on an element, but not those behind its hull of competing phases."]}}